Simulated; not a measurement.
{"formula": "SrNi2F6", "space_group": "P-31m", "property": "effective masses", "method": {"name": "r²SCAN+U without spin–orbit coupling or phonons, as the bare bands' conductivity masses, averaged over each edge's carriers at 300 K", "program": "The DFT code and BoltzTraP2 26.3.1"}, "notes": ["A carrier's mass is the harmonic mean over directions.", "The distance to the next band is the least at one k-point, among the states within 0.1 eV of the edge.", "A density-of-states mass is that of one band with both spins which would hold as many carriers.", "The moments are held in their order, which a real crystal may have lost at 300 K. Another order, even of nearly the same energy, can halve or double a heavy mass.", "These masses can depend strongly on the U, and with the same U two codes differed by a quarter in one of our tests. Real carriers in such a crystal may hop as small polarons, which are left out.", "Coordinates of k are in the reciprocal axes of the conventional cell.", "The remaining notes are on the crystal's structure and ground state.", "In our tests on five chlorides and bromides, the gap in r²SCAN with a U was up to 1.5 eV too narrow. We have tested no fluoride, whose gap may be several eV too narrow.", "r²SCAN+U can choose the wrong magnetic order, or give one to a crystal that really has none."], "caution": "Some of these results are doubtful; see the notes after them.", "structure": {"cell": {"a": 5.247, "c": 5.24}, "sites": [["Sr", "1a", 0, 0, 0], ["Ni", "2d", "1/3", "2/3", 0.5], ["F", "6k", 0.3637, 0, 0.2884]], "relaxed_in": "r²SCAN+U (U = 2.4 eV on Ni)", "starting_structure": "a calculated one from the Alexandria database"}, "values": {"electron_mass_mₑ": 9.9, "electron_masses_by_direction_mₑ": {"in the ab plane": 11, "along c": 8.2}, "electron_density_of_states_mass_mₑ": 10, "effective_density_of_conduction_states_at_300_K_per_cm3": 8.3e+20, "conduction_bottom_at": "near k = (0.32, 0.32, 0.33)", "distance_to_the_next_conduction_band_of_its_spin_eV": 0.02, "distance_to_the_conduction_bottom_of_the_other_spin_eV": 0.35, "hole_mass_mₑ": 16, "hole_masses_by_direction_mₑ": {"in the ab plane": 14, "along c": 24}, "hole_density_of_states_mass_mₑ": 13, "effective_density_of_valence_states_at_300_K_per_cm3": 1.2e+21, "valence_top_at": "near k = (0.32, 0.32, 0.33)", "distance_to_the_next_valence_band_of_its_spin_eV": 0.0, "distance_to_the_valence_top_of_the_other_spin_eV": 0.06}, "ground_state": {"method": "r²SCAN+U", "program": "dft", "energy_above_hull_meV_per_atom": 14, "magnetic_order": "ferromagnetic", "kind_of_order_is_decided_in_this_method": false}, "notes_on_the_results": {"notes": ["The remaining notes are on the crystal's structure and ground state.", "The magnetic order is undecided, since the lowest states are too close to rank with confidence.", "The gap depends on the order: in r²SCAN+U and on the same k-points, another state, with opposed spins and no net moment, has a gap that is 0.07 eV wider."], "on_the_method": {"known_error": "We have no test on magnets or on bands as narrow as its electrons' and holes', whose masses depend strongly on the functional and the U, and whose real carriers often hop as small polarons."}}, "run_times": {"this_property": ["r²SCAN+U single point with band energies, 4 runs (9 atoms, 392 k-points, spin-polarised): from 11 s (bands at 65 k-points) to 21 s (bands at 320 k-points) on 16 vCPUs (AMD EPYC), summing to 59 s.", "r²SCAN+U single point with band energies (9 atoms, 392 k-points, bands at 2 k-points, spin-polarised): 14 s on 4 vCPUs (AMD EPYC).", "BoltzTraP2, band interpolation and Boltzmann transport (9 atoms, 15 bands, 131 irreducible k-points): 9 s on 4 vCPUs (Intel Xeon).", "Together these used 17 vCPU-minutes."]}}